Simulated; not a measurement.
{"formula": "Ba3Zn2NpO9", "space_group": "P-3m1", "property": "band gap", "method": {"name": "HSE06, without phonons or spin–orbit coupling", "program": "dft"}, "notes": ["HSE06 exaggerates a metal's splitting of the spins, and can make a half-metal of one that really has no such gap, or no moments.", "The calculation keeps the crystal's symmetry, so it could miss a gap that needs orbitals or charges to order, or atoms to pair.", "The remaining notes are on the crystal's structure and ground state.", "Without a U, r²SCAN can turn an insulating oxide or halide with moments into a metal.", "r²SCAN can give a metal moments that are too large, or that the real one lacks, and can choose the wrong order."], "caution": "Some of these results are doubtful; see the notes after them.", "values": {"band_gap_eV": 0.0, "gap_of_one_spin_eV": 2.4, "sizes_of_the_largest_moments_within_atomic_spheres_μB": {"O": 0.3}}, "structure": {"cell": {"a": 5.807, "c": 7.307}, "sites": [["Ba", "1a", 0, 0, 0], ["Ba", "2d", "1/3", "2/3", 0.3029], ["Zn", "2d", "1/3", "2/3", 0.8483], ["Np", "1b", 0, 0, 0.5], ["O", "3e", 0.5, 0, 0], ["O", "6i", 0.1629, 0.8371, 0.6602]], "relaxed_in": "r²SCAN", "starting_structure": "a calculated one from the Alexandria database"}, "ground_state": {"method": "r²SCAN", "program": "dft", "energy_above_hull_meV_per_atom": 74, "band_gap_eV": 0.0, "band_gap_with_spin_orbit_eV": 0.0, "magnetic_order": "ferromagnetic", "kind_of_order_is_decided_in_this_method": false}, "notes_on_the_results": {"notes": ["The valence and conduction bands overlap, by at least 0.53 eV.", "It is a half-metal in HSE06: the majority spin has a gap of 2.40 eV, with the Fermi level about 1.2 eV above the gap's lower edge.", "In r²SCAN it is a half-metal too.", "The remaining notes are on the crystal's structure and ground state.", "The magnetic order is undecided, since the lowest states are too close to rank with confidence.", "Spin–orbit coupling takes the ground state's density of states at the Fermi level from 0.13 to 0.19 per eV per atom."], "on_the_method": {"known_error": "In our tests HSE06 and r²SCAN disagreed on which magnets are half-metals, as on Co₂MnSi and Co₂FeSi, and we have no test of one spin's gap against measurement."}}, "run_times": {"this_property": ["HSE06 single point with band energies (15 atoms, 100 k-points, bands at 5 k-points, spin-polarised): 3.1 min on 16 vCPUs (Intel Xeon).", "PBEsol+U single point, 2 runs (15 atoms, 18 k-points, spin-polarised): 6 to 8 s each on 4 vCPUs (AMD EPYC).", "HSE06 single point (15 atoms, 100 k-points, spin-polarised): 3.1 min on 16 vCPUs (Intel Xeon).", "Together these used 1.7 vCPU-hours."]}}